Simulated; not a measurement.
{"formula": "RbPtPaS3", "space_group": "Cmcm", "property": "band gap", "method": {"name": "HSE06, without phonons or spin–orbit coupling, but for the values that name the coupling", "program": "dft", "known_error": "In our three tests on gaps that end in an empty f level, HSE06 without spin–orbit coupling lay 0 to 1.1 eV above the measured optical gap."}, "notes": ["The change that spin–orbit coupling makes to the gap is from HSE06 made self-consistent with it.", "Coordinates of k are in the reciprocal axes of the conventional cell.", "The remaining notes are on the crystal's structure and ground state.", "Few compounds of Pa have been made, so a missing competing phase is likelier than usual.", "The ground state's two gaps alone don't show whether spin–orbit coupling has inverted the bands."], "structure": {"cell": {"a": 3.969, "b": 14.463, "c": 10.084}, "sites": [["Rb", "4c", 0, 0.2545, 0.25], ["Pt", "4c", 0, 0.5325, 0.25], ["Pa", "4a", 0, 0, 0], ["S", "4c", 0, 0.9359, 0.25], ["S", "8f", 0, 0.3762, 0.5501]], "relaxed_in": "r²SCAN+rVV10", "starting_structure": "a calculated one from the Alexandria database"}, "values": {"band_gap_eV": 1.42, "gap_type": "direct", "valence_top_at": "zone-boundary point k = (0, 1, 0)", "conduction_bottom_at": "zone-boundary point k = (0, 1, 0)", "least_direct_gap_eV": 1.42, "band_gap_with_spin_orbit_eV": 1.26, "gap_type_with_spin_orbit": "indirect", "least_direct_gap_with_spin_orbit_eV": 1.31}, "ground_state": {"method": "r²SCAN+rVV10", "program": "dft", "energy_above_hull_meV_per_atom": 10, "band_gap_eV": 0.61, "band_gap_with_spin_orbit_eV": 0.45, "magnetic_order": "none"}, "run_times": {"this_property": ["HSE06 single point with band energies, 2 runs (12 atoms): 81 s (20 k-points, bands at 4 k-points) and 4.3 min (81 k-points, bands at 5 k-points) on 16 vCPUs (AMD EPYC).", "HSE06 single point (12 atoms, 48 k-points): 72 s on 16 vCPUs (AMD EPYC).", "HSE06+SOC single point with band energies (12 atoms, 48 k-points, bands at 2 k-points): 9.3 min on 32 vCPUs (AMD EPYC).", "Together these used 6.8 vCPU-hours."]}}